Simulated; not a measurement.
{"fragment": "SiH2OCH3", "formula": "SiCH5O", "face": "ZrSi₂(021)", "about": "Part of a network of reactions for the thermal atomic layer deposition of ZrSi2 on itself. The slab was cut from the crystal at rev-vdW-DF2's lattice (a = 3.698, b = 14.789, c = 3.674 Å), and is 8.9 Å thick, with its lowest 56% of atoms held and Si outermost. In rev-vdW-DF2 it had the lowest surface energy, by only 2.8%, of 36 endings of 9 low-index faces that aren't polar, each in its smallest cell, at chemical potentials midway between those of the film's equilibria with its two neighbouring solids. In rev-vdW-DF2's tests of this slab with Cl, CO and an adatom, a finer k-mesh than the energies' moved an energy of adsorption by up to 0.02 eV (1.3%), a wider cell (where the site was the same) by 0.03 eV (2.3%), and more held layers by 0.10 eV (7.1%), where the percentages are of those energies' mean size. By rev-vdW-DF2's static energies this ending would take up more Si even at the film's Si-poor limit, so a lone fragment here binds to a face that would probably be partly covered.", "method": "Plane-wave PAW DFT. rev-vdW-DF2 made the structures and vibrations, from starts that learned potentials proposed, and r²SCAN+rVV10, optB88-vdW and RPBE are single points on those structures. optB88-vdW is close kin to rev-vdW-DF2, so their agreement shows little, and RPBE has no dispersion, so it binds large fragments too weakly. A star marks what is adsorbed. Each fragment is alone in its cell on a clean face, where a film that grows is crowded and rough. Energies are electronic, with no zero-point energy unless they say so. The slab is Zr18Si36, with its lowest 30 atoms held, in a cell of 0.92 nm² by 25 Å, with a dipole correction. Its k-mesh is 2×2 shifted for structures and 3×3 for energies, which are extrapolated from a Gaussian smearing of 0.2 eV. Each energy had a search for lower electronic states. rev-vdW-DF2's also tested for a magnet, and the other methods have spin only where it found one. Free molecules and solids were relaxed in rev-vdW-DF2 too, in cells and meshes of their own, and each method has one cutoff for them and the slab. Atoms count as bonded within 1.22 times the sum of their covalent radii plus 0.1 Å, and hollows of different stacking aren't told apart. Wavenumbers are with the slab held still, so by the reduced mass the stretch of a bond to one of its atoms is too low, by up to about half where that atom is much the lighter.", "search": "The learned potential PET-MAD relaxed 112 starts, which were made by docking it at random sites. It then tried 64 changes to the lowest. Another learned potential relaxed 144 more starts. DFT relaxed 5 of the proposed structures.", "known_errors": ["Against 9 binding energies of H, O and small molecules on Ru, Rh and Ir, derived from measurements, the mean absolute error was 0.33 eV (29% of the mean size) in rev-vdW-DF2, 0.49 (43%) in r²SCAN+rVV10, 0.33 (29%) in optB88-vdW and 0.29 (25%) in RPBE. In rev-vdW-DF2, all of them were too strong. RPBE's error is mostly that of NH₃ and two alkanes, which it binds too weakly or not at all. In rev-vdW-DF2, 7 differences between them of over 0.2 eV (0.61 on average) were 25% off, and 100% had the right sign. So rev-vdW-DF2 missed our pass mark (0.2 eV and 25%, with differences under 50% off and 85% right in sign). Trends between faces are barely tested. No measured case had a halogen, a precursor or a large ligand, or was on Mo or a compound.", "A random 75 early fragments were searched again, about three times as hard and from another seed. In rev-vdW-DF2 that found a state over 0.1 eV lower (3% of a mean formation energy) in 6 of them, by at most 0.8 eV. The larger ones among them had had about 50 to 65 starts on PET-MAD, where later ones have 112."], "first_starts_that_became_something_else_on_PET-MAD": {"SiHOCH3* + H*": 3, "CH3O* + SiH2*": 1}, "formation_energy_eV": {"reaction": "CH4(g) + H2O(g) + SiH4(g) → SiH2OCH3* + 2.5 H2(g)", "rev-vdW-DF2": -0.93, "r²SCAN+rVV10": -0.96, "optB88-vdW": -1.0, "RPBE": 0.18, "range": "1.18 eV, 154% of their mean size (0.07 eV without RPBE)", "signs": "differ, but only by RPBE's"}, "in_rev-vdW-DF2": {"bonded": "O to 1 Zr; Si to 1 Si and 1 Zr", "bonds_to_the_slab_Å": {"O5–Zr(s)": [2.35], "Si6–Si(s)": [2.31], "Si6–Zr(s)": [3.31]}, "own_bonds_Å": {"C1–H2": 1.1, "C1–H3": 1.1, "C1–H4": 1.1, "C1–O5": 1.44, "O5–Si6": 1.71, "Si6–H7": 1.5, "Si6–H8": 1.5}, "bader_charge_e": -0.26, "bader_charges_e": {"C1": 0.45, "H2": 0.02, "H3": 0.04, "H4": 0.03, "O5": -1.38, "Si6": 1.88, "H7": -0.65, "H8": -0.65}, "work_function_eV": {"clean": 4.95, "with_it": 4.19}, "d_band_centre_of_the_bonded_atoms_when_clean_eV": 1.31, "largest_move_of_a_slab_atom_Å": 0.27, "wavenumbers_cm-1": "70 73 90 119 177 197 260 357 450 666 673 794 912 993 1124 1159 1415 1423 1438 2114 2124 2924 3001 3012", "poses_and_their_eV_above_it_on_the_structures_mesh": [["O to 1 Zr; Si to 1 Si and 1 Zr", 0.0], ["Si to 1 Si and 1 Zr; H to 1 Zr", 0.2], ["O to 1 Zr; Si to 2 Si and 2 Zr; H to 1 Zr", 0.28], ["O to 1 Zr; Si to 1 Si", 0.36]], "structure_Å": "C1 0.00 0.00 2.53; H2 0.17 -0.65 3.40; H3 -1.08 0.05 2.31; H4 0.39 1.01 2.72; O5 0.67 -0.55 1.38; Si6 2.11 -1.45 1.59; H7 3.06 -0.58 2.36; H8 1.76 -2.63 2.45; Zr(s) 0.31 -0.28 -0.93; Si(s) 2.68 -1.87 -0.60"}, "run_times": ["a search for a fragment's poses with the learned potential PET-MAD (62 atoms): 351 s on 16 vCPUs (AMD EPYC).", "relaxations with a learned potential, and not DFT (62 atoms): 31 s on one shared H100.", "rev-vdW-DF2 relaxation of a slab, 6 runs (54 to 62 atoms): 18 to 222 s each on 16 vCPUs (AMD EPYC, Intel Xeon).", "rev-vdW-DF2 single point on a slab, with a search for lower electronic states, 3 runs (54 to 62 atoms): 11 to 121 s each on 16 vCPUs (AMD EPYC).", "r²SCAN+rVV10 single point on a slab, with a search for lower electronic states, 2 runs (54 to 62 atoms): 105 to 160 s each on 16 vCPUs (Intel Xeon).", "optB88-vdW single point on a slab, with a search for lower electronic states, 2 runs (54 to 62 atoms): 25 to 50 s each on 16 vCPUs (AMD EPYC, Intel Xeon).", "RPBE single point on a slab, with a search for lower electronic states, 2 runs (54 to 62 atoms): 16 to 17 s each on 16 vCPUs (AMD EPYC).", "rev-vdW-DF2 force constants of an adsorbate by finite differences in the DFT code, 2 runs (62 atoms): 134 to 151 s each on 16 vCPUs (AMD EPYC)."]}